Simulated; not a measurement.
{"formula": "Zr3CoRh2", "space_group": "Cmmm", "property": "orbital make-up of the electronic states", "method": {"name": "r²SCAN, with Löwdin's projections of the states", "program": "our DFT code", "known_error": "In our tests on 61 crystals, our DFT code and VASP agreed within 0.05 eV on a centre and 1 point on a share nine times in ten, but another choice of orbitals often changes a share by 10 to 60% of itself, and typically moves a centre by 0.1 eV, or by 0.3 for an early metal's d and 0.7 for a metal's p."}, "notes": ["Our DFT code projects the states on free atoms' orbitals, made orthogonal by Löwdin's method, and our own script averages over energy, so counts and shares are approximate.", "A shell's centre is the mean energy of the middle 80% of its filled states, over all its element's atoms, and its marks are the means around their 10% and 90% points. Its count includes its share of the bonds, so a formally empty shell has one too.", "Energies are from the Fermi level, and states are counted down to −12 eV, or −17 for Zr 4d. A shell may have gaps between its marks, so its centre is a mean and needn't be a level. Weight in a distant band can pull a mark far out, and the centre too.", "Densities of states are of both spins, and are converged to about 5%, except beside narrow peaks and in dips. Those at the Fermi level are averaged over about 0.1 eV, so beside a steep edge they take in its tail.", "The rest of the states lies in shells that aren't named, such as most elements' outer s, or in no orbital, as between the atoms. Most metals' empty p shells aren't projected on, so their neighbours' counts and shares take in part of that weight.", "The remaining notes are on the crystal's structure and ground state.", "r²SCAN puts the magnetic metals Cr, Fe and Co too low in energy beside many of their compounds, so one that has been made can seem unstable, most of all where that element is among its competing phases.", "r²SCAN can give a metal moments that are too large, or that the real one lacks, and can choose the wrong order."], "values": {"filled_shells": {"Zr 4d": {"electrons_per_atom": 3.0, "centre_eV": -2.74, "lower_mark_eV": -4.6, "upper_mark_eV": -0.5}, "Co 3d": {"electrons_per_atom": 7.7, "centre_eV": -2.52, "lower_mark_eV": -4.0, "upper_mark_eV": -1.3}, "Rh 4d": {"electrons_per_atom": 8.3, "centre_eV": -3.27, "lower_mark_eV": -4.5, "upper_mark_eV": -1.7}}, "states_at_the_fermi_level_per_eV_per_atom": 0.64, "mean_states_per_eV_per_atom_in_ranges_from_the_fermi_level": {"−1.5 to 0 eV": 0.58, "−0.3 to 0 eV": 0.63, "0 to 0.3 eV": 0.69, "0 to 1.5 eV": 1.08}, "shares_at_the_fermi_level_percent": {"Zr 4d": 49, "Rh 4d": 29, "Co 3d": 6, "the rest": 17}, "states_at_the_fermi_level_per_eV_per_atom_of_its_element": {"Zr 4d": 0.62, "Co 3d": 0.23, "Rh 4d": 0.55}}, "structure": {"cell": {"a": 4.585, "b": 13.793, "c": 6.576}, "sites": [["Zr", "4k", 0, 0, 0.2478], ["Zr", "8n", 0, 0.3315, 0.2451], ["Co", "4i", 0, 0.1678, 0], ["Rh", "2b", 0.5, 0, 0], ["Rh", "2c", 0.5, 0, 0.5], ["Rh", "4j", 0, 0.1652, 0.5]], "relaxed_in": "r²SCAN", "starting_structure": "a calculated one from the Alexandria database"}, "ground_state": {"method": "r²SCAN", "program": "our DFT code", "energy_above_hull_meV_per_atom": 42, "magnetic_order": "antiferromagnetic"}, "notes_on_the_results": {"notes": ["Within 1.5 eV of the Fermi level the density of states, per eV and atom and averaged over about 0.1 eV, is highest (1.48) at the upper end of that range. Within 1.5 eV of the Fermi level it is lowest (0.39) at −1.30 eV."]}, "run_times": {"this_property": ["Our DFT code, r²SCAN single point with density of states (24 atoms, 8×8×8 k-mesh, 15×15×15 k-mesh for the density of states, spin-polarised): 4.7 min on 16 vCPUs (AMD EPYC)."]}}